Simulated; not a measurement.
{"formula": "GdBiBr6", "space_group": "C2", "property": "Bader charges", "method": {"name": "r²SCAN+rVV10, with Bader's analysis of the density", "program": "our DFT code", "known_error": "In our tests on over 100 crystals, our DFT code's and VASP's mean charges of an element differed by 0.01 e in the median, and by about 0.3 e at most, in perchlorates, where our DFT code's match a calculation with all the electrons."}, "notes": ["A Bader charge is not an oxidation state: in a salt it's usually smaller, and in an alloy it also counts how the atoms share the space.", "Our own script averages the atoms' charges, and gives any maximum of the density on a bond between two like atoms of a non-metal or metalloid to those atoms.", "The values leave out spin–orbit coupling.", "The remaining notes are on the crystal's structure and ground state.", "Without spin–orbit coupling, the gap in r²SCAN+rVV10 of a compound of Pb, Bi or Po can be far wider than the real one, as it is in PbTe and Bi₂Te₃.", "With spin–orbit coupling a gap in r²SCAN+rVV10 is usually too narrow, so it needn't be nearer the real one than the gap without.", "r²SCAN+rVV10 can choose the wrong magnetic order, or give one to a crystal that really has none."], "caution": "The crystal's structure or ground state is in some doubt; see the notes after the results.", "structure": {"cell": {"a": 7.165, "b": 12.389, "c": 6.781, "beta": 110.47}, "sites": [["Gd", "2a", 0, 0, 0], ["Bi", "2a", 0, 0.6673, 0], ["Br", "4c", 0.2426, 0.0036, 0.7485], ["Br", "4c", 0.2378, 0.8358, 0.2579], ["Br", "4c", 0.2482, 0.661, 0.7477]], "relaxed_in": "r²SCAN+rVV10", "starting_structure": "a calculated one from the Open Quantum Materials Database"}, "values": {"mean_charges_e": {"Gd": 2.0, "Bi": 1.52, "Br": -0.59}, "mean_basin_volumes_Å3": {"Gd": 17.0, "Bi": 21.7, "Br": 39.8}}, "ground_state": {"method": "r²SCAN+rVV10", "program": "our DFT code", "energy_above_hull_meV_per_atom": 13, "magnetic_order": "ferromagnetic", "kind_of_order_is_decided_in_this_method": false}, "notes_on_the_results": {"notes": ["The remaining notes are on the crystal's structure and ground state.", "The magnetic order is undecided, since the lowest states are too close to rank with confidence."]}, "run_times": {"this_property": ["Our DFT code, r²SCAN+rVV10 single point with Bader charges (8 atoms, 160 k-points, spin-polarised): 73 s on 16 vCPUs (Intel Xeon)."]}}